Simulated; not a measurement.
{"formula": "BaSrCuGeSi2", "space_group": "Fmmm", "property": "optical response and colour of a metal", "method": {"name": "r²SCAN", "program": "dft", "known_error": "In our tests on 21 metals, its reflectance near 633 nm missed the measured one by 4 percentage points in the median, but by 19 to 28 in copper, TiN and AuAl₂, and in an earlier test by 38 in VN."}, "notes": ["The spectrum is that of independent particles, without local fields or spin–orbit coupling. The free electrons' damping isn't calculated, but taken as 0.1 eV. The transitions between bands are smeared by 0.1 eV, and their lifetimes, which would smooth peaks and dips, are left out.", "A reflectance is a flat surface's at normal incidence, and the colour is that of its mirror reflection in daylight. They and ε are means over polarisations. The film is free-standing and has that mean ε, and the sunlight is AM1.5G. The sphere is far smaller than the wavelength, and a value for a range is a mean over photon energy.", "The lowest plasmon is taken as the first energy at which ε₁ rises through zero with an ε₂ under 2, or under 5 if that zero is sharp. The strongest peak of energy loss can lie far higher. Over 8 eV ε₁ often grazes zero, so the plasmon can be many eV wide, and another zero could have counted. Its energy hasn't been tested against measurement."], "values": {"unscreened_plasma_energy_of_free_electrons_eV": 1.66, "least_unscreened_plasma_energy_over_polarisations_eV": 1.25, "polarisation_of_plasmon_and_onset": "along a", "lowest_plasmon_eV": 11.98, "interband_onset_eV": null, "reflectance_percent": {"450 nm": 41, "550 nm": 42, "633 nm": 39, "650 nm": 39}, "permittivity_at_633_nm": {"ε1": 11, "ε2": 13}, "interband_ε2": {"0.5 eV": 14, "0.75 eV": 15, "1 eV": 13, "1.25 eV": 11, "1.5 eV": 11, "2 eV": 13, "3 eV": 13, "5 eV": 6.9}, "colour_CIELAB": {"L*": 71, "a*": -3, "b*": 0, "C*": 3}, "sunlight_absorbed_by_an_opaque_piece_percent": 59, "daylight_through_a_10_nm_film_percent": 30, "width_of_hyperbolic_range_eV": 0.0, "absorption_of_a_small_sphere_in_water_um2_per_um3": {"400 to 700 nm": 11, "700 to 1350 nm": 5.3}, "mean_interband_ε2_from_800_to_2500_nm": 13}, "structure": {"cell": {"a": 8.385, "b": 9.742, "c": 14.378}, "sites": [["Ba", "8h", 0, 0.244, 0], ["Sr", "8f", 0.25, 0.25, 0.25], ["Cu", "8i", 0, 0, 0.3368], ["Ge", "8i", 0, 0, 0.1702], ["Si", "16n", 0.245, 0, 0.4162]], "relaxed_in": "r²SCAN", "starting_structure": "a calculated one from the Open Quantum Materials Database"}, "ground_state": {"method": "r²SCAN", "program": "dft", "energy_above_hull_meV_per_atom": 13, "magnetic_order": "none"}, "notes_on_the_results": {"notes": ["The free electrons' plasma energy is 1.66 eV (1.8 along a, 1.2 along b and 1.8 along c). The plasmon is given for light polarised along a, where the crystal conducts best. That polarisation's ε₁ first rises through zero at 0.40 eV, but with an ε₂ of 19 that is too damped to count as a plasmon. The lowest zero that is sharp, or has little loss, is the plasmon at 11.98 eV.", "Up to 8 eV, the mean ε₂ of the transitions between bands has local peaks of 17 at 0.8 eV and 15 at 2.4 eV. For light polarised along a, the ε₂ of the transitions between bands is already over 1 at 0.3 eV, the lowest energy that is looked at, so no onset is given. A clear window, in which it stays under 1 just above the plasmon, is looked for only where the plasmon lies under 5 eV.", "At 633 nm, by axis, ε is 13 + 17i along a, 7.3 + 4.5i along b and 12 + 17i along c. Depending on the polarisation, it reflects 45% along a, 26% along b and 45% along c, a contrast of 20 points by the unrounded values.", "The absorption of a small sphere of it in water has no strong, clear peak between 0.5 and 5 eV, but rises to 68 μm² per μm³ by 5 eV. The sphere's plasmon needs ε₁ near −3.5 and a small ε₂.", "From 3.29 eV to 5.98 eV, ε₁ is negative for one polarisation and positive for another, and that is the widest of several such stretches. But to count as hyperbolic it has to be larger in size than ε₂ in both, and no such range is 0.05 eV wide. Within that stretch it comes nearest at 4.80 eV, where ε is −3.0 + 7.1i along a, 3.7 + 7.7i along b and −3.4 + 7.0i along c."]}, "run_times": {"this_property": ["r²SCAN single point with independent-particle optics (12 atoms, 243 k-points, 165 bands, k·p interpolation between the k-points): 2.4 min on 4 vCPUs (AMD EPYC)."]}}